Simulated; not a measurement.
{"formula": "CaPdAu2", "space_group": "R-3m", "property": "Mössbauer parameters", "of": {"nucleus": "197Au"}, "method": {"name": "r²SCAN", "program": "dft", "known_error": "Those of linear gold(I) were 11 to 38% too small, and those of square-planar gold(III) up to 1.9 mm/s off, most of all where the measured one is near zero."}, "notes": ["Spin–orbit coupling is left out, which can move the gradients at and beside Au. In our tests it moved some heavy elements' by next to nothing, and Bi's in Bi₂Se₃ by over half.", "The line was fitted to shifts from −1.47 to +2.45 mm/s, so one outside that range may be further off."], "structure": {"cell": {"a": 5.529, "c": 27.11}, "sites": [["Ca", "3a", 0, 0, 0], ["Ca", "6c", 0, 0, 0.1414], ["Pd", "3b", 0, 0, 0.5], ["Pd", "6c", 0, 0, 0.3331], ["Au", "18h", 0.1652, 0.8348, 0.2491]], "relaxed_in": "r²SCAN", "starting_structure": "a calculated one from the Alexandria database"}, "values": {"sites": {"Au": {"isomer_shift_mm_per_s": null, "quadrupole_splitting_mm_per_s": -2.84, "Vzz_1e21_V_per_m2": -25.1, "asymmetry": 0.65, "Vzz_axis": "at 33° to its shortest bond (to Au)"}}}, "ground_state": {"method": "r²SCAN", "program": "dft", "energy_above_hull_meV_per_atom": 27, "magnetic_order": "none"}, "notes_on_the_results": {"notes": ["The parameters are for atoms at rest. Velocities are for the γ ray of 77.3 keV. The splitting has the sign of eQVzz, for the ground level's tabulated quadrupole moment Q of +547 mb (Stone, IAEA, INDC(NDS)-0833, 2021).", "At Au the isomer shift comes out as +2.61 mm/s.", "By Löwdin's projections in the DFT code, Au's d orbitals hold 9.69 electrons, and dxy + dx²−y² − (dxz + dyz)/2 − dz² is +0.03, with z along the axis of Vzz. These counts move charge from anions to cations, so they compare only between sites with like neighbours, and to about 0.03 electron. A positive imbalance makes Vzz more positive, but uneven p orbitals, which aren't counted, often outweigh it.", "The isomer shift is against a source in Pt, from the density at the nucleus by a straight line that is fitted to the measured shifts of 12 sites. It misses those by nearly a fifth of their range, so the shift isn't given as a value."]}, "run_times": {"this_property": ["r²SCAN single point with electric field gradients (12 atoms, 864 k-points): 2.8 min on 4 vCPUs (Intel Xeon).", "r²SCAN single point with electric field gradients on a coarser k-mesh as a check (12 atoms, 392 k-points): 40 s on 4 vCPUs (Intel Xeon).", "r²SCAN single point (12 atoms, 392 k-points): 27 s on 4 vCPUs (AMD EPYC).", "Together these used 16 vCPU-minutes."]}}